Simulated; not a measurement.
{"step": "MoO(NH2)Cl4* + H* → MoO(NH2)Cl3* + HCl*", "face": "β-Mo₂N(001)", "about": "Part of a network of reactions for the thermal atomic layer deposition of Mo2N on itself. The slab was cut from the crystal at rev-vdW-DF2's lattice (a = 4.244, c = 7.987 Å), and is 10.3 Å thick, with its lowest 67% of atoms held and Mo and N outermost. In rev-vdW-DF2 it had the lowest surface energy of 12 endings with the film's own formula, of 8 low-index faces that aren't polar, each in its smallest cell. In rev-vdW-DF2's tests of this slab with Cl, CO and an adatom, a finer k-mesh than the energies' moved an energy of adsorption by up to 0.03 eV (1.3%), a wider cell (where the site was the same) by 0.01 eV (0.4%), and more held layers by 0.01 eV (0.6%), where the percentages are of those energies' mean size. In rev-vdW-DF2 3.5% of the bulk crystal's phonon modes are imaginary, down to 125i cm⁻¹, so it may distort, though this slab didn't. By that functional's static energies this ending would take up more N wherever the film is stable, so a lone fragment here binds to a face that would probably be partly covered. Vibrations are taken on a rigid slab, so by the reduced mass the stretch of a bond to one of its N, other than H's, can be a quarter or more too low. The film is taken to be this form of the crystal, though it may grow in another, or be amorphous.", "method": "Plane-wave PAW DFT in our DFT code. rev-vdW-DF2 made the structures and vibrations, from starts that learned potentials proposed, and r²SCAN+rVV10, optB88-vdW and RPBE are single points on those structures. optB88-vdW is close kin to rev-vdW-DF2, so their agreement shows little, and RPBE has no dispersion, so it binds large fragments too weakly. A star marks what is adsorbed. Each fragment is alone in its cell on a clean face, where a film that grows is crowded and rough. Energies are electronic, with no zero-point energy unless they say so. The slab is Mo72N36, with its lowest 72 atoms held, in a cell of 1.08 nm² by 27.5 Å, with a dipole correction. Its k-mesh is 2×2 shifted for structures and 3×3 shifted for energies, which are extrapolated from a Gaussian smearing of 0.2 eV. Each energy had a search for lower electronic states. rev-vdW-DF2's also tested for a magnet, and the other methods have spin only where it found one. Wavenumbers are with the slab held still, so by the reduced mass the stretch of a bond to one of its atoms is too low, by up to about half where that atom is much the lighter. Reactants and products are each at their lowest found, and apart, from runs that aren't among those timed here. Atoms count as bonded within 1.22 times the sum of their covalent radii plus 0.1 Å, and hollows of different stacking aren't told apart.", "search": "The learned potential PET-MAD began 36 scans and 80 guesses with the bonds half made, and refined the lowest. Another learned potential climbed from 32 copies of the lowest tops. DFT tried 2 of the lowest paths, and a lower one may exist. Moves between sites and conformers are taken to be faster than the step. One calculator jumped between all these structures, which is the likely cause of any warning on its trajectory's energy.", "known_errors": ["Against 15 barriers of small molecules on Ru, Rh, Ir and NiAl, derived from measurements (three are those of functionals that match molecular beams, one of them RPBE), the mean absolute error was 0.41 eV (46% of the mean size) in rev-vdW-DF2, 0.50 (55%) in r²SCAN+rVV10, 0.35 (39%) in optB88-vdW and 0.16 (18%) in RPBE. On average rev-vdW-DF2 put the 7 from the gas 0.56 eV (77%) too low, the 5 splittings on the surface 0.29 eV (31%) too low and the 3 recombinations 0.28 eV (22%) too high. In rev-vdW-DF2, 29 differences between them of over 0.2 eV (0.87 on average) were 58% off, and 86% had the right sign. So rev-vdW-DF2 missed our pass mark (0.2 eV and 25%, with differences under 50% off and 85% right in sign). RPBE met it. Trends between faces are barely tested. No measured case had a halogen, a precursor or a large ligand, or was on Mo or a silicide.", "In all 26 whole reactions that were checked against tabulated enthalpies (of metal halides, carbonyls and RuO₄), all four methods put the way from the gaseous precursor to the film too far uphill, by a mean 1.6 to 1.9 eV a molecule (47% to 57% of the mean size). Their spread doesn't show this error, and how it's shared among the steps is unknown.", "A random 162 steps were searched again on PET-MAD alone, about three times as hard and from another seed. In rev-vdW-DF2 its top was over 0.1 eV lower (about 14% of a typical barrier) in 24, and that much higher in 11. Only 10 of the lower ones were converged saddles that lead to the products, and those were at most 0.5 eV lower.", "As a test of the program alone, VASP made r²SCAN+rVV10 single points on the same structures for 1099 steps of smaller fragments without spin. Its barriers differed from our DFT code's by a mean 0.004 eV (0.6% of their mean size), and by at most 0.03."], "outcome": "On the lowest proposed path DFT couldn't converge this step's saddle, so the barrier is only an estimate, which may be too high or too low. The top is no stationary point: DFT relaxed it with its reacting coordinates held where PET-MAD's path was highest, and with springs on any other bond within the adsorbate that was about to part. ", "reaction_energy_eV": {"rev-vdW-DF2": -0.58, "r²SCAN+rVV10": -0.3, "optB88-vdW": -0.55, "signs": "agree"}, "in_rev-vdW-DF2": {"apart": {"MoO(NH2)Cl4*": "Mo to 3 Mo; Cl to 1 Mo (×3); N to 1 Mo; O to 4 Mo", "H*": "H to 4 Mo", "MoO(NH2)Cl3*": "Mo to 4 Mo; Cl to 1 Mo (×2); N to 1 Mo; O to 1 Mo", "HCl*": "Cl to 1 Mo"}, "at_the_top": {"bonds_to_the_slab_Å": {"Mo1–Mo(s)": [2.63, 2.76, 3.17, 3.43], "Cl2–Mo(s)": [2.52], "Cl3–Mo(s)": [2.5], "Cl4–Mo(s)": [2.62], "Cl5–Mo(s)": [2.63], "N6–Mo(s)": [2.16], "O9–Mo(s)": [2.04, 2.16, 2.17, 2.28]}, "own_bonds_Å": {"Mo1–Cl2": 2.5, "Mo1–Cl3": 2.57, "Mo1–Cl4": 2.41, "Mo1–N6": 2.07, "Mo1–O9": 2.03, "Cl5–H10": 1.28}, "bader_charge_e": -2.07, "bader_charges_e": {"Mo1": 1.29, "Cl2": -0.59, "Cl3": -0.6, "Cl4": -0.59, "Cl5": -0.35, "N6": -1.16, "O9": -1.12}, "work_function_eV": {"clean": 4.15, "with_it": 4.13}, "d_band_centre_of_the_bonded_atoms_when_clean_eV": -0.33, "largest_move_of_a_slab_atom_Å": 0.6, "wavenumbers_cm-1": "365i 93i 66 81 92 99 120 138 143 164 174 183 195 227 235 252 271 308 319 377 527 552 600 677 745 776 1493 2713 3286 3379", "structure_Å": "Mo1 0.00 0.00 1.74; Cl2 1.80 1.65 2.27; Cl3 1.78 -1.75 2.35; Cl4 -1.80 -1.48 2.34; Cl5 -0.99 -4.74 2.34; N6 -1.32 1.58 1.96; H7 -0.96 2.43 2.41; H8 -2.25 1.37 2.34; O9 0.88 -0.30 -0.06; H10 -1.18 -3.49 2.59; Mo(s) -1.11 -1.40 -0.19; Mo(s) 1.85 1.62 -0.26; Mo(s) -1.18 1.58 -0.20; Mo(s) 2.34 -1.73 -0.08; Mo(s) -1.17 -4.50 -0.27; Mo(s) 0.35 0.15 -2.12"}}, "doubts": ["Some of these results are doubtful; see the notes after them."], "notes_on_the_results": {"doubts": ["MoO(NH2)Cl4* has a moment in r²SCAN+rVV10 that differs from rev-vdW-DF2's by over 2 μB, so that energy may include the slab's own magnetism."]}, "run_times": ["a search for a fragment's poses with the learned potential PET-MAD (117 atoms): 1,511 s on 16 vCPUs (AMD EPYC).", "a search for a step's saddles with the learned potential PET-MAD (118 atoms): 5,564 s on 16 vCPUs (Intel Xeon).", "rev-vdW-DF2 search for a saddle and its ends in our DFT code, with the learned potential PET-MAD choosing the steps (118 atoms): 15,242 s on 16 vCPUs (Intel Xeon).", "rev-vdW-DF2 relaxation of a slab in our DFT code (108 atoms): 56 s on 16 vCPUs (AMD EPYC).", "rev-vdW-DF2 single point on a slab in our DFT code, with a search for lower electronic states, 2 runs (108 atoms): 31 to 1,487 s each on 16 vCPUs (AMD EPYC, Intel Xeon).", "r²SCAN+rVV10 single point on a slab in our DFT code, with a search for lower electronic states, 2 runs (108 to 118 atoms): 221 to 227 s each on 16 vCPUs (AMD EPYC).", "optB88-vdW single point on a slab in our DFT code, with a search for lower electronic states, 2 runs (108 to 118 atoms): 71 to 95 s each on 16 vCPUs (AMD EPYC, Intel Xeon).", "RPBE single point on a slab in our DFT code, with a search for lower electronic states, 2 runs (108 to 118 atoms): 73 to 122 s each on 16 vCPUs (AMD EPYC, Intel Xeon).", "searches for saddles and their ends with a learned potential, and not DFT (118 atoms): 42 s on one shared H100.", "rev-vdW-DF2 single point on a slab in our DFT code, with a search for lower electronic states (118 atoms): 174 s on 32 vCPUs (AMD EPYC).", "rev-vdW-DF2 force constants of an adsorbate by finite differences in our DFT code, 2 runs (118 atoms): 1,195 to 1,277 s each on 16 vCPUs (AMD EPYC)."]}